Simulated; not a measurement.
{"formula": "Cd4TeSe3", "space_group": "Pmm2", "property": "point defect", "of": {"defect": "interstitial H"}, "method": {"name": "HSE06 supercell at one k-point, with the atoms held where r²SCAN+rVV10 left them after a search in PBEsol, and corrected for its size", "program": "VASP 6.6.1, with our DFT code for the band gap and the permittivities, and pydefect 0.10.1 for the correction", "known_error": "Hydrogen's levels were 0.09 eV from measured ones on average in eight semiconductors."}, "notes": ["Charges from +1 to −1 were calculated, in a supercell of 48 atoms whose images lie 10.7 Å apart. There, at one mean-value k-point, away from Γ, VASP relaxed 13 defect structures with PBEsol, and then, with r²SCAN+rVV10, the best at each charge that the defect held. A relaxation stops, often at its first step in the second functional, once it is predicted to gain under 4 meV more in the first or 8 meV in the second, and that gain is counted. One that runs out of steps may have up to 50 meV left. The size correction (after Kumagai and Oba) uses a static permittivity of 10.1 to 10.2 by axis.", "Only its likeliest places were calculated, so a lower one may have been missed. Only the nearest neighbours are listed, so longer bonds may be left out.", "A shallow level's depth isn't the hybrid's own, since the model takes its mass and permittivity from the study in r²SCAN.", "The remaining notes are on the crystal's structure and ground state.", "Without spin–orbit coupling, a narrow gap in r²SCAN+rVV10 of a compound of Sb, Te, Hg or Tl can be too wide as well as too narrow.", "With spin–orbit coupling a gap in r²SCAN+rVV10 is usually too narrow, so it needn't be nearer the real one than the gap without."], "values": {"host_band_gap_eV": 1.28, "stable_charges": [1, 0], "transition_levels": [{"charges": "+1/0", "above_valence_band_eV": 1.27, "below_conduction_band_eV": 0.01, "kind": "shallow donor"}]}, "structure": {"cell": {"a": 4.391, "b": 8.786, "c": 6.187}, "sites": [["Cd", "1a", 0, 0, 0], ["Cd", "1b", 0, 0.5, 0.038], ["Cd", "2h", 0.5, 0.2616, 0.5377], ["Te", "1c", 0.5, 0, 0.2792], ["Se", "1d", 0.5, 0.5, 0.278], ["Se", "2g", 0, 0.2585, 0.7789]], "relaxed_in": "r²SCAN+rVV10", "starting_structure": "a calculated one from the Materials Project"}, "ground_state": {"method": "r²SCAN+rVV10", "program": "our DFT code", "energy_above_hull_meV_per_atom": 8, "magnetic_order": "none"}, "notes_on_the_results": {"notes": ["VASP then ran HSE06 on three of the defect's structures and on the perfect cell, with the atoms held. Those are the states that were stable in r²SCAN or might become so, and the hybrid hasn't tested any other charge. The valence-band top is the perfect cell's highest level, moved by r²SCAN's step from its k-point to the true top, and the gap of 1.3 eV is HSE06's by our DFT code. These values leave out spin–orbit coupling, which narrows the ground state's gap by 0.12 eV.", "As the Fermi level rises through the gap, the defect's charge goes from +1 to 0. (+1/0) is shallow: no deeper state of its electron was found, and a hydrogen-like model with a calculated band mass of 0.11 free-electron masses binds it by roughly 0.014 eV. No negative state was found to be stable in the gap (though the crossing (+1/−1) lies only 0.09 eV inside the conduction band).", "Counting from the valence-band top, the study from r²SCAN+rVV10's energies, in the same gap, has (+1/−1) at 1.17 eV.", "At a charge of +1, it has 1 Se at 1.48 Å."]}, "run_times": {"this_property": ["Our DFT code, r²SCAN single point, 2 runs (8 atoms): 9 s (54 k-points) and 18 s (144 k-points) on 4 vCPUs (Intel Xeon 6975P-C).", "Our DFT code, r²SCAN single point with band energies, 3 runs (8 atoms): from 12 s (96 k-points, bands at 4 k-points) to 24 s (108 k-points, bands at 4 k-points) on 4 vCPUs, summing to 55 s.", "Our DFT code, HSE06 single point (8 atoms, 90 k-points): 1.7 min on 16 vCPUs (AMD EPYC).", "Our DFT code, r²SCAN DFPT Γ-point phonons, permittivity and Born charges with their ground state (8 atoms, 96 k-points, 350-point k-mesh for the density and further k-points of its own for the field's response): 2.7 min on 16 vCPUs (Intel Xeon).", "pydefect, finite-size charge corrections, 15 runs: 2 to 3 s each on 4 vCPUs (AMD EPYC), summing to 34 s.", "Its runs, timed or not, include those on the perfect crystal, and the semilocal search for the defect's structures."]}}